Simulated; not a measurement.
{"formula": "Cu2NiF5", "space_group": "Cmcm", "property": "magnetic ground state among collinear orders", "method": {"name": "r²SCAN", "program": "dft", "known_error": "On oxides and halides that come out as metals without a U in our tests, it told rightly whether a magnet has a net moment or is an antiferromagnet in 25 of 44, and gave moments to 32 of 38 that have no magnetic order. Its competing phases and elements may have used any of our builds. Put on one zero, their energies agreed within 0.13 meV per atom in nine of ten, but about one magnetic run in fifty ended in another state."}, "notes": ["The moments are spins alone, and a site's is that within a sphere whose radius is about 0.4 of its atom's shortest bond.", "A label such as F1 counts that element's sites, in the structure's order.", "Plain r²SCAN's moments in the antiferromagnetic metals that we tested were about right where the measured ones are large, but 1 to 2 μB too high where those are about 2 μB or less. Plain r²SCAN also gives moments, small or large, to many metals that have no magnetic order.", "Without a U, r²SCAN can turn an insulating oxide or halide with moments into a metal."], "caution": "Some of these results are doubtful; see the notes after them.", "structure": {"cell": {"a": 3.984, "b": 10.268, "c": 9.987}, "sites": [["Cu", "8f", 0, 0.1353, 0.0776], ["Ni", "4c", 0, 0.7951, 0.25], ["F", "4c", 0, 0.2517, 0.25], ["F", "8f", 0, 0.0734, 0.6107], ["F", "8f", 0, 0.3384, 0.5982]], "relaxed_in": "r²SCAN", "starting_structure": "a calculated one from the Alexandria database"}, "values": {"magnetic_order": "antiferromagnetic", "kind_of_order_is_decided_in_this_method": false, "net_moment_μB_per_formula_unit": 0.0, "site_moments_μB": {"Cu": [0.43, -0.43], "Ni": [1.69, -1.69], "F1": [0.09, -0.09], "F3": [0.08, -0.08]}, "list_of_orders": [{"order": "spins opposed in half of the Cu–Ni pairs at 3.10 Å, none of the Cu–Cu pairs at 3.18 Å, half of the Cu–Ni pairs at 3.35 Å, half at 3.89 Å, none of the Cu–Cu pairs at 3.98 Å and none of the Ni–Ni pairs at 3.98 Å", "energy_meV_per_magnetic_atom": -0.1}, {"order": "spins opposed in 1/4 of the Cu–Ni pairs at 3.10 Å, half of the Cu–Cu pairs at 3.18 Å, 3/4 of the Cu–Ni pairs at 3.35 Å, 1/4 at 3.89 Å, none of the Cu–Cu pairs at 3.98 Å and none of the Ni–Ni pairs at 3.98 Å", "energy_meV_per_magnetic_atom": -0.1}, {"order": "parallel spins", "energy_meV_per_magnetic_atom": 0}, {"order": "the ground state's order (spins opposed in none of the Cu–Ni pairs at 3.10 Å, all of the Cu–Cu pairs at 3.18 Å, all of the Cu–Ni pairs at 3.35 Å, none at 3.89 Å, none of the Cu–Cu pairs at 3.98 Å and none of the Ni–Ni pairs at 3.98 Å)", "energy_meV_per_magnetic_atom": 0.0}, {"order": "Cu opposed to Ni (spins opposed in all of the Cu–Ni pairs at 3.10 Å, none of the Cu–Cu pairs at 3.18 Å, all of the Cu–Ni pairs at 3.35 Å, all at 3.89 Å, none of the Cu–Cu pairs at 3.98 Å and none of the Ni–Ni pairs at 3.98 Å)", "energy_meV_per_magnetic_atom": 2.2}, {"order": "spins opposed in half of the Cu–Ni pairs at 3.10 Å, none of the Cu–Cu pairs at 3.18 Å, all of the Cu–Ni pairs at 3.35 Å, all at 3.89 Å, all of the Cu–Cu pairs at 3.98 Å and all of the Ni–Ni pairs at 3.98 Å", "energy_meV_per_magnetic_atom": 31}]}, "ground_state": {"method": "r²SCAN", "program": "dft", "energy_above_hull_meV_per_atom": 122}, "notes_on_the_results": {"notes": ["By their coarse meshes of k-points, the list's energies can be several meV off.", "The magnetic order is undecided, since the lowest states are too close to rank with confidence. One of them has a net moment of 3.0 μB per formula unit, and the values are for another. Spins are parallel out to 3.10 Å, and opposed in all of the Cu–Cu pairs at 3.18 Å and in all of the Cu–Ni pairs at 3.35 Å. The spins form (001) layers 1.6 to 1.7 Å apart, three up and three down. The pairs that F bridges at over 140° are Cu–F–Ni at 3.89 Å (143°), all parallel; Cu–F–Cu at 3.98 Å (161°), all parallel; and Ni–F–Ni at 3.98 Å (155°), all parallel.", "This is the lowest state found from 24 collinear starts. The list's distances and energies, per Cu or Ni atom, are from rougher runs with fewer k-points, on the structure relaxed from parallel spins. With the full k-points, and relaxed only where that promised a gain, this state lies 0.2 meV per Cu or Ni atom below parallel spins. Relaxing this order promised next to no gain, so its structure is the one to which the parallel start relaxed. The order that is lowest in the list ends 1.0 meV per Cu or Ni atom above this one. The list leaves out further states, from +0.3 up."]}}